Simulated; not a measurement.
{"formula": "ZrRhAl", "space_group": "P-62m", "property": "orbital make-up of the electronic states", "method": {"name": "r²SCAN, with Löwdin's projections of the states", "program": "our DFT code", "known_error": "In our tests on 61 crystals, our DFT code and VASP agreed within 0.05 eV on a centre and 1 point on a share nine times in ten, but another choice of orbitals often changes a share by 10 to 60% of itself, and typically moves a centre by 0.1 eV, or by 0.3 for an early metal's d and 0.7 for a metal's p."}, "notes": ["Our DFT code projects the states on free atoms' orbitals, made orthogonal by Löwdin's method, and our own script averages over energy, so counts and shares are approximate.", "A shell's centre is the mean energy of the middle 80% of its filled states, over all its element's atoms, and its marks are the means around their 10% and 90% points. Its count includes its share of the bonds, so a formally empty shell has one too.", "Energies are from the Fermi level, and states are counted down to −12 eV, or −17 for Zr 4d and Al 3p. A shell may have gaps between its marks, so its centre is a mean and needn't be a level. Weight in a distant band can pull a mark far out, and the centre too.", "Densities of states are of both spins, and are converged to about 5%, except beside narrow peaks and in dips. Those at the Fermi level are averaged over about 0.1 eV, so beside a steep edge they take in its tail.", "The rest of the states lies in shells that aren't named, such as most elements' outer s, or in no orbital, as between the atoms. Most metals' empty p shells aren't projected on, so their neighbours' counts and shares take in part of that weight."], "structure": {"cell": {"a": 7.155, "c": 3.481}, "sites": [["Zr", "3f", 0.4074, 0, 0], ["Rh", "1a", 0, 0, 0], ["Rh", "2d", "1/3", "2/3", 0.5], ["Al", "3g", 0.7443, 0, 0.5]], "relaxed_in": "r²SCAN", "starting_structure": "a calculated one from the Open Quantum Materials Database"}, "values": {"filled_shells": {"Zr 4d": {"electrons_per_atom": 2.9, "centre_eV": -2.45, "lower_mark_eV": -5.0, "upper_mark_eV": -0.4}, "Rh 4d": {"electrons_per_atom": 8.4, "centre_eV": -3.06, "lower_mark_eV": -4.4, "upper_mark_eV": -1.5}, "Al 3p": {"electrons_per_atom": 2.2, "centre_eV": -2.92, "lower_mark_eV": -5.7, "upper_mark_eV": -0.4}}, "states_at_the_fermi_level_per_eV_per_atom": 0.56, "mean_states_per_eV_per_atom_in_ranges_from_the_fermi_level": {"−1.5 to 0 eV": 0.61, "−0.3 to 0 eV": 0.63, "0 to 0.3 eV": 0.57, "0 to 1.5 eV": 0.57}, "shares_at_the_fermi_level_percent": {"Zr 4d": 37, "Al 3p": 29, "Rh 4d": 24, "the rest": 10}, "states_at_the_fermi_level_per_eV_per_atom_of_its_element": {"Zr 4d": 0.63, "Rh 4d": 0.39, "Al 3p": 0.48}}, "ground_state": {"method": "r²SCAN", "program": "our DFT code", "energy_above_hull_meV_per_atom": 0, "magnetic_order": "none"}, "notes_on_the_results": {"notes": ["Within 1.5 eV of the Fermi level the density of states, per eV and atom and averaged over about 0.1 eV, is highest (1.20) at the upper end of that range. Within 1.5 eV of the Fermi level it is lowest (0.24) at +0.60 eV."]}, "run_times": {"this_property": ["Our DFT code, r²SCAN single point with density of states (9 atoms, 360 k-points, 2,299-point k-mesh for the density of states): 22 s on 16 vCPUs (AMD EPYC)."]}}